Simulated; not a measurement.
{"formula": "Rb2Ni2PuS4", "space_group": "C2/m", "property": "band gap", "method": {"name": "HSE06, without phonons or spin–orbit coupling", "program": "dft"}, "notes": ["HSE06 exaggerates a metal's splitting of the spins, and can make a half-metal of one that really has no such gap, or no moments.", "The calculation keeps the crystal's symmetry, so it could miss a gap that needs orbitals or charges to order, or atoms to pair.", "The remaining notes are on the crystal's structure and ground state.", "A partly filled 5f shell has several states in r²SCAN, and a calculation can end in one that is up to 0.1 eV per atom above the lowest, with another gap and another ranking of the magnetic orders. In our tests, r²SCAN's volumes for metals with moments on plutonium ran from 6% too small to 10% too large.", "The ground state's moments on plutonium are the spins alone, without the orbital moments that spin–orbit coupling brings. The real moments on plutonium, and their order, may be quite different, and in many such metals they vanish.", "DFT can miss strong correlation in the 5f bands of plutonium, so the real states at the Fermi level may be quite different.", "r²SCAN can give a metal moments that are too large, or that the real one lacks, and can choose the wrong order."], "caution": "Some of these results are doubtful; see the notes after them.", "structure": {"cell": {"a": 14.525, "b": 3.948, "c": 7.793, "beta": 109.54}, "sites": [["Rb", "4i", 0.1338, 0, 0.5543], ["Ni", "4i", 0.3154, 0, 0.0135], ["Pu", "2a", 0, 0, 0], ["S", "4i", 0.2002, 0, 0.1536], ["S", "4i", 0.472, 0, 0.2222]], "relaxed_in": "r²SCAN", "starting_structure": "a calculated one from the Alexandria database"}, "values": {"band_gap_eV": 0.0, "gap_of_one_spin_eV": 3.49}, "ground_state": {"method": "r²SCAN", "program": "dft", "energy_above_hull_meV_per_atom": 36, "band_gap_eV": 0.0, "band_gap_with_spin_orbit_eV": 0.0, "magnetic_order": "ferrimagnetic", "kind_of_order_is_decided_in_this_method": false}, "notes_on_the_results": {"notes": ["The bands touch, cross or nearly do, so any gap is under 0.05 eV.", "The band edges aren't followed once the gap has closed, so how far the bands overlap or have crossed is unknown.", "It is a half-metal in HSE06: the minority spin has a gap of 3.49 eV, with the Fermi level about 0.7 eV above the gap's lower edge.", "In r²SCAN it is a half-metal too.", "The remaining notes are on the crystal's structure and ground state.", "The magnetic order is undecided, since the lowest states are too close to rank with confidence.", "Spin–orbit coupling takes the ground state's density of states at the Fermi level from 0.39 to 0.47 per eV per atom."], "on_the_method": {"known_error": "In our tests HSE06 and r²SCAN disagreed on which magnets are half-metals, as on Co₂MnSi and Co₂FeSi, and we have no test of one spin's gap against measurement."}}, "run_times": {"this_property": ["HSE06 single point with band energies, 4 runs (9 atoms, 80 k-points, spin-polarised): from 8.9 min to 58 min (both of those: bands at 10 k-points) on 16 vCPUs, summing to 2.0 h.", "PBEsol+U single point, 6 runs (9 atoms, 12 k-points, spin-polarised): 9 to 29 s each on 4 vCPUs (Intel Xeon), summing to 1.9 min.", "PBEsol+U search for the lowest filling of the orbitals (9 atoms, 12 k-points, spin-polarised, light settings): 45 s on 4 vCPUs (Intel Xeon).", "Together these used 33 vCPU-hours."]}}